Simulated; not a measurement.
{"formula": "Au(AsF6)2", "space_group": "P-1", "property": "refractive index and optical absorption", "method": {"name": "r²SCAN+rVV10 by independent particles, moved to HSE06's gap, without excitons, local fields, phonons or spin–orbit coupling", "program": "dft", "known_error": "We have no test on magnets, and in our tests on 54 other crystals with direct gaps over 1.2 eV, it missed the refractive index measured below the gap by 3% on average."}, "notes": ["In a magnet one shift for all transitions is crude, and those within an ion's own shell, which colour many such crystals, are missing. Local fields would lower the index and the absorption most for light polarised perpendicular to its chains. If p, d or f levels of Au form a band edge, spin–orbit coupling mixes them, which can brighten a weak or forbidden transition, though not one that parity forbids, and can shrink the spread between polarisations.", "Spin–orbit coupling, which is left out, narrows the band gap by an estimated 0.14 eV, and may move the onsets by as much.", "The onsets share the error of HSE06's gap. We have no test on such magnets, and in our tests on 44 magnetic insulators of 3d metals HSE06 missed the measured gap by 0.7 eV on average.", "The remaining notes are on the crystal's structure and ground state.", "Without a U, the gap in r²SCAN+rVV10 of a compound with moments on an open d shell can be several times too narrow.", "With spin–orbit coupling a gap in r²SCAN+rVV10 is usually too narrow, so it needn't be nearer the real one than the gap without.", "r²SCAN+rVV10 can choose the wrong magnetic order, or give one to a crystal that really has none."], "caution": "Some of these results are doubtful; see the notes after them.", "structure": {"cell": {"a": 5.063, "b": 5.093, "c": 8.303, "alpha": 76.29, "beta": 88.09, "gamma": 69.66}, "sites": [["Au", "1a", 0, 0, 0], ["As", "2i", 0.2457, 0.5325, 0.7307], ["F", "2i", 0.103, 0.2685, 0.2621], ["F", "2i", 0.1764, 0.2999, 0.6371], ["F", "2i", 0.2129, 0.2997, 0.9349], ["F", "2i", 0.2948, 0.7603, 0.5586], ["F", "2i", 0.3173, 0.744, 0.8645], ["F", "2i", 0.4003, 0.6683, 0.2375]], "relaxed_in": "r²SCAN+rVV10", "starting_structure": "a guess, made by putting other elements into another crystal's structure, and relaxing or resizing it with learned potentials"}, "values": {"refractive_index_at_long_wavelengths": 1.54, "electronic_permittivity": 2.36, "refractive_index_at_589_nm": 1.55, "refractive_index_at_589_nm_by_polarisation": {"at 38° from c": 1.5, "at 30° from b": 1.57, "at 53° from c": 1.58}, "birefringence_at_long_wavelengths": 0.067, "birefringence_at_589_nm": 0.077, "abbe_number": 40, "onset_of_direct_absorption_at_1_per_μm_eV": 3.21, "onset_above_band_gap_eV": 0.03, "onset_of_direct_absorption_at_10_per_μm_eV": 5.78, "direct_absorption_at_589_nm_per_μm": 0, "efficiency_of_an_ideal_solar_cell_0.5_μm_thick_by_direct_absorption_percent": 0.5}, "ground_state": {"method": "r²SCAN+rVV10", "program": "dft", "energy_above_hull_meV_per_atom": 0, "magnetic_order": "antiferromagnetic"}, "notes_on_the_results": {"notes": ["Every transition is moved up by 1.60 eV, which makes the least direct gap 3.21 eV, as in HSE06. The band gap in HSE06 is 3.19 eV, and without phonons nothing is absorbed between the two.", "The transition across r²SCAN+rVV10's least direct gap is weak: its Kane energy 2|p|²/m is 0.01 eV, as a mean over polarisations. No transition at that point up to 3.0 eV higher has a mean Kane energy of 1 eV.", "Some polarisation reaches 1 per μm at 3.21 eV, but from 3.61 to 4.19 eV none does, and only at 5.53 eV do they all. The first polarisation lies along b and the last at 38° from c, 81° apart. In between, the strongest absorption falls back to 0.00 per μm, at 3.38 eV.", "Up to 10 eV, the mean ε₂, smoothed, has peaks of 0.40 at 5.0 eV, 0.85 at 6.0 eV, 0.99 at 7.4 eV and 1.3 at 9.5 eV.", "Sunlight (AM1.5G) offers 1.1 mA/cm² above the band gap of 3.19 eV, of which a film 500 nm thick on a mirror, with no reflection at its front, absorbs 0.2. With only the radiative loss of a perfect absorber with that gap, a film's efficiency would be 0.5%.", "A weaker band lies below the main absorption, and the onset at 1 per μm may be either's.", "The remaining notes are on the crystal's structure and ground state.", "The ground state's band edges weren't searched for again with spin–orbit coupling, so its gap with that may be too wide."]}, "run_times": {"this_property": ["HSE06 single point with band energies (30 atoms, 24 k-points, bands at 4 k-points, spin-polarised): 1.7 min on 16 vCPUs (AMD EPYC).", "r²SCAN+rVV10 single point with independent-particle optics, 2 runs (30 atoms, 112 k-points, spin-polarised): 1.7 min (1 k-point for the optics, 42 empty bands) and 28 min (86 empty bands) on 16 vCPUs (AMD EPYC).", "Together these used 8.5 vCPU-hours."]}}